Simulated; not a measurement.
{"formula": "Ba2AsBr", "space_group": "R-3m", "property": "refractive index and optical absorption", "method": {"name": "r²SCAN+rVV10 by independent particles, moved to HSE06's gap, without excitons, local fields, phonons or spin–orbit coupling", "program": "dft", "known_error": "In our tests on 54 crystals with direct gaps over 1.2 eV, it missed the refractive index measured below the gap by 3% on average, while Abbe numbers were about a quarter too high, and absorption near the edge was often only half the measured."}, "notes": ["The onsets share the error of HSE06's gap. In our tests on 150 semiconductors to which it gave 1 to 4 eV, HSE06 missed the measured gap by 0.3 eV on average, and was up to about 1 eV too narrow in ionic ones.", "Coordinates of k are in the reciprocal axes of the conventional cell.", "The remaining notes are on the crystal's structure and ground state.", "The gap in r²SCAN+rVV10 is typically 20 to 30% too narrow, by our tests."], "caution": "Some of these results are doubtful; see the notes after them.", "structure": {"cell": {"a": 4.759, "c": 23.277}, "sites": [["Ba", "6c", 0, 0, 0.2599], ["As", "3a", 0, 0, 0], ["Br", "3b", 0, 0, 0.5]], "relaxed_in": "r²SCAN+rVV10", "starting_structure": "a calculated one, made by putting other elements into a structure from the Materials Project or the Crystallography Open Database and relaxing it with the learned potential PET-OMat"}, "values": {"refractive_index_at_long_wavelengths": 2.37, "electronic_permittivity": 5.62, "refractive_index_at_589_nm": 2.73, "refractive_index_at_589_nm_by_polarisation": {"across c": 2.74, "along c": 2.72}, "birefringence_at_long_wavelengths": 0.024, "birefringence_at_589_nm": 0.02, "abbe_number": null, "onset_of_direct_absorption_at_1_per_μm_eV": 1.79, "onset_above_band_gap_eV": 0.01, "onset_of_direct_absorption_at_10_per_μm_eV": 2.47, "direct_absorption_at_589_nm_per_μm": 7.1, "efficiency_of_an_ideal_solar_cell_0.5_μm_thick_by_direct_absorption_percent": 26.8}, "ground_state": {"method": "r²SCAN+rVV10", "program": "dft", "energy_above_hull_meV_per_atom": 0, "magnetic_order": "none"}, "notes_on_the_results": {"notes": ["Every transition is moved up by 0.44 eV, which makes the least direct gap 1.78 eV, as in HSE06. That is also its band gap.", "The transition across r²SCAN+rVV10's least direct gap, at the zone-boundary point k = (0, 0.5, 1), is weak: its Kane energy 2|p|²/m is 0.46 eV, as a mean over polarisations (0.69 across c and 0.00 along c). The first transition at that point whose mean Kane energy is 1 eV or more lies 2.92 eV higher.", "Some polarisation reaches 1 per μm at 1.78 eV, and at 1.90 eV all of them do, a spread of 0.12 eV. By axis, it is first reached at 1.78 eV across c and 1.90 eV along c.", "Up to 9 eV, the mean ε₂, smoothed by 0.1 eV, has peaks of 4.3 at 2.9 eV, 5.1 at 3.9 eV and 6.5 at 6.6 eV.", "Light of 589 nm lies above the direct gap, so the index there is the real part of a complex one, which we haven't tested and which can change fast with the wavelength. The mean index rises by 0.0241 from 656 to 486 nm, for an Abbe number of 72.0, which doesn't count, since the crystal absorbs at or near those wavelengths.", "Sunlight (AM1.5G) offers 20.2 mA/cm² above the band gap of 1.78 eV, of which a film 500 nm thick on a mirror, with no reflection at its front, absorbs 19.7. With only the radiative loss of a perfect absorber with that gap, a film's efficiency would be 26.8%."]}, "run_times": {"this_property": ["HSE06 single point with band energies (4 atoms, 108 k-points, bands at 2 k-points): 12 s on 16 vCPUs (AMD EPYC).", "r²SCAN+rVV10 single point with independent-particle optics (4 atoms, 108 k-points, 58 bands, k·p interpolation between the k-points): 15 s on 4 vCPUs (AMD EPYC).", "r²SCAN+rVV10 single point with independent-particle optics (4 atoms, 108 k-points, 1 k-point for the optics, 18 empty bands): 9 s on 4 vCPUs (AMD EPYC).", "Together these used 4.8 vCPU-minutes."]}}